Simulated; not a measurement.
{"formula": "Mg2In3VS8", "space_group": "R-3m", "property": "magnetocrystalline anisotropy and orbital moments", "method": {"name": "r²SCAN with spin–orbit coupling, in the projected form, by second variation", "program": "dft", "known_error": "Our tests hardly cover such a crystal, and so don't give its error. r²SCAN has no unique form for spins that can tilt. On 60 random magnets with small cells, in the DFT code but with older PAW data and coarser k-meshes, the spin–orbit part in its multicollinear form, which we trust less, differed from the projected form's by a median of 21%, and had the other sign for 6. In the projected form, second variation came within 10% of self-consistent runs for 56 of the 58 of those that had both."}, "notes": ["These values belong to the calculated collinear order, which may well not be the real one, and another order would have others.", "The anisotropy is for 0 K, and includes the dipolar energy. We haven't tested the orbital moments against measurements.", "The remaining notes are on the crystal's structure and ground state.", "r²SCAN can choose the wrong magnetic order, or give one to a crystal that really has none."], "caution": "Some of these results are doubtful; see the notes after them.", "values": {"anisotropy_constant_MJ_per_m3": 0.0067, "anisotropy_energy_meV_per_magnetic_atom": 0.013, "easy_axis": "[110]", "hard_axis": "[−1 1 −0.04]", "direction_is_clear_of_the_known_error": false, "orbital_moments_μB": {"spins along [110]": {"V": -0.035}, "spins along [−0.09 0.09 1]": {"V": -0.031}}}, "structure": {"cell": {"a": 7.566, "c": 18.407}, "sites": [["Mg", "6c", 0, 0, 0.3755], ["In", "9d", 0.5, 0, 0.5], ["V", "3a", 0, 0, 0], ["S", "6c", 0, 0, 0.2428], ["S", "18h", 0.1528, 0.8472, 0.0807]], "relaxed_in": "r²SCAN", "starting_structure": "a calculated one from the Alexandria database"}, "ground_state": {"method": "r²SCAN", "program": "dft", "energy_above_hull_meV_per_atom": 30, "magnetic_order": "antiferromagnetic"}, "notes_on_the_results": {"notes": ["In the calculated order, spins are opposed in 2/3 of the V–V pairs at 7.53 Å and in 2/3 at 7.57 Å. The real crystal's pattern can be another.", "These values may be far off, even in sign, since it is an insulator whose V has 2 of one spin's d orbitals, and none of the other's, over 80% full.", "Spin–orbit coupling is added to the collinear state by second variation. In r²SCAN the spin moments within atomic spheres are V ±1.76 μB. Without spin–orbit coupling, and on a rough k-mesh, the gap is about 0.7 eV.", "The easiest direction comes out as [110]. Spins along [−0.09 0.09 1] cost 0.0128 meV per magnetic atom more, and along [−1 1 −0.04], the hardest, 0.1131. The barrier between the first two is K = 0.0067 MJ/m³. K is less than semilocal functionals usually miss by in an insulator, so which direction is easier isn't settled. The order has less symmetry than the crystal, and this is for the domain whose spins are reversed by the shortest step along [211] and kept by that along [1 −1 −1].", "In meV per magnetic atom, the energy along [−0.09 0.09 1] less that along [110] is made of +0.0129 from spin–orbit coupling in second variation and −0.0001 from the dipolar fields between the atoms (without a sample's shape). Half the change in each element's spin–orbit energy is Mg +0.0000, In +0.0048, V +0.0068, S +0.0011. That splits what two elements cause together equally between them, and would add up to the first part if second order were exact.", "Orbital moments are means over a site's atoms, projected on orthogonalised (Löwdin) atomic orbitals, in second variation, and positive where parallel to the atom's spin.", "The dipolar part is summed over the spin density of the run without spin–orbit coupling. It leaves out each atom's field on itself, taking an atom to be all the points that lie nearest to it. With touching spheres as the atoms, it would be −0.0004 meV per magnetic atom, in place of −0.0001.", "In its projected form, r²SCAN sees the spin density only along the direction that is being tested, so a tilt of the spins away from that direction has no exchange field.", "The finest k-mesh has 192 points, with a smearing of 0.05 eV. The directions are compared by their free energies at that smearing. The PAW data and the cutoff, of 429 eV, are the defaults of the DFT code.", "The remaining notes are on the crystal's structure and ground state.", "In its magnetic order, a distortion strains the crystal by up to 0.4% and shifts atoms by up to 0.02 Å, which is averaged out in the structure that is given.", "Without a U, the gap in r²SCAN of a compound with moments on an open d shell can be several times too narrow."]}, "run_times": {"this_property": ["r²SCAN single point (28 atoms, 24 k-points, spin-polarised): 30 s on 8 vCPUs (Intel Xeon).", "NumPy and SciPy, dipolar sum over the spin density: 15 s on 8 vCPUs (Intel Xeon).", "r²SCAN single point with force-theorem magnetic anisotropy, continued from the converged state, 2 runs (28 atoms, 24 k-points, spin-polarised): 62 s and 2.7 min (192-point k-mesh for the non-self-consistent bands) on 8 vCPUs (Intel Xeon).", "Together these used 36 vCPU-minutes."]}}